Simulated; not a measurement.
{"formula": "SrHI3O9", "space_group": "P2_1/c", "property": "relaxed structure and ground state", "method": {"name": "r²SCAN", "program": "VASP 6.6.1", "in_general": "The crystal is relaxed with density functional theory in VASP, a plane-wave PAW code, using r²SCAN, a meta-GGA functional, with spin. DFT starts from a learned potential's guess (PET-MAD or PET-OMat) where that lies near the starting structure, and from the starting structure too where the guess goes far. A few collinear magnetic orders are tried wherever a moment survives, and the relaxation keeps the starting symmetry unless such an order lowers it. All this is at 0 K, for perfectly ordered crystals, without zero-point energy, spin–orbit coupling, a Hubbard U or long-range dispersion forces. VASP gives the energies, forces and stresses, and our own optimiser moves the atoms and the cell, with the stress corrected for the finite cutoff."}, "structure": {"cell": {"a": 7.077, "b": 16.09, "c": 7.376, "beta": 93.1}, "sites": [["Sr", "4e", 0.2401, 0.0439, 0.3759], ["H", "4e", 0.0546, 0.6305, 0.815], ["I", "4e", 0.1509, 0.2306, 0.0322], ["I", "4e", 0.2666, 0.5257, 0.3771], ["I", "4e", 0.3815, 0.6858, 0.8642], ["O", "4e", 0.1149, 0.5143, 0.1741], ["O", "4e", 0.1396, 0.1851, 0.2584], ["O", "4e", 0.152, 0.1631, 0.6148], ["O", "4e", 0.1766, 0.0545, 0.0188], ["O", "4e", 0.179, 0.6117, 0.7701], ["O", "4e", 0.2208, 0.7455, 0.4695], ["O", "4e", 0.4082, 0.2215, 0.013], ["O", "4e", 0.4459, 0.6154, 0.0456], ["O", "4e", 0.4775, 0.0245, 0.801]], "relaxed_in": "r²SCAN", "starting_structure": "a calculated one from the Open Quantum Materials Database", "before_relaxation": {"space_group": "P2_1/c", "cell": {"a": 6.987, "b": 15.782, "c": 7.273, "beta": 93.35}, "sites": [["Sr", "4e", 0.2431, 0.0421, 0.3818], ["H", "4e", 0.044, 0.6308, 0.8079], ["I", "4e", 0.1469, 0.2299, 0.0326], ["I", "4e", 0.2676, 0.5269, 0.3857], ["I", "4e", 0.3812, 0.6879, 0.8569], ["O", "4e", 0.1152, 0.5178, 0.1747], ["O", "4e", 0.1366, 0.1853, 0.27], ["O", "4e", 0.1562, 0.1611, 0.6247], ["O", "4e", 0.1704, 0.0576, 0.0233], ["O", "4e", 0.1725, 0.6124, 0.7589], ["O", "4e", 0.215, 0.7399, 0.4627], ["O", "4e", 0.4126, 0.218, 0.0163], ["O", "4e", 0.4408, 0.6156, 0.046], ["O", "4e", 0.4823, 0.0265, 0.8063]]}}, "values": {"volume_Å3_per_atom": 14.98, "density_g_per_cm3": 4.86, "formation_energy_eV_per_atom": -0.944, "cohesive_energy_eV_per_atom": 3.31, "band_gap_eV": 3.73, "least_direct_gap_eV": 3.73, "magnetic_order": "none"}, "notes_on_the_results": {"notes": ["Relaxed SrHI₃O₉: space group P2_1/c, 56 atoms in the primitive cell, 14.98 Å³ per atom, 4.86 g/cm³", "Neighbours: Sr has 9 O (8 at 2.52 to 2.70 and 1 at 3.17 Å) [1 more O at 3.49 Å]. H has 1 O at 1.00 Å, and faces 1 O at 1.66 Å (O–H···O 179°). I1 has 4 O (3 at 1.82 to 1.84 and 1 at 2.43 Å) [IO₃ trigonal pyramid]. I2 has 3 O (2 at 1.80 and 1 at 1.81 Å) [IO₃ trigonal pyramid]. I3 has 4 O (2 at 1.79, 1 at 1.96 and 1 at 2.26 Å). O1 has 1 I at 1.80 Å and 2 Sr at 2.56 and 2.59 Å. O2 has 2 I at 1.83 and 2.43 Å and 1 Sr at 2.52 Å. O3 has 1 H at 1.66 Å on another atom, 1 I at 1.82 Å and 1 Sr at 2.70 Å. O4 and O9 have 1 I at 1.80 to 1.81 Å and 1 Sr at 2.65 to 2.68 Å. O5 has 1 H at 1.00 Å, 1 I at 1.96 Å and 1 Sr at 2.65 Å. O6 has 1 I at 1.79 Å. O7 has 2 I at 1.84 and 2.26 Å (123° apart). O8 has 1 I at 1.79 Å and 2 Sr at 2.54 and 3.17 Å.", "Formation energy: −0.944 eV per atom, from fcc Sr (space group Fm-3m, ferromagnetic in r²SCAN, unlike the real metal; the moments lower it by about 8 meV per atom), H₂ molecules, solid I₂ (space group Cmce) and O₂ molecules.", "Magnetism: no moments survive from a start with parallel spins.", "Band gap (r²SCAN): 3.73 eV, direct, at the zone-boundary point k = (0.5, 0, 0). Here k is in the reciprocal axes of the conventional cell."]}, "run_times": {"this_calculation": ["The learned potential PET-MAD, first guess at the structure, which DFT may not use (56 atoms): 27 s on 4 vCPUs (AMD EPYC).", "VASP, r²SCAN single point, 2 runs (56 atoms): 12 min (8 k-points, spin-polarised, light settings) and 21 min (24 k-points) on 16 vCPUs (AMD EPYC).", "The learned potential PET-OMat, finite-difference Hessian to precondition DFT's relaxation (56 atoms): 29 s on 4 vCPUs (AMD EPYC).", "VASP, r²SCAN relaxation (56 atoms, 8 k-points, 5 steps): 43 min on 16 vCPUs (AMD EPYC).", "VASP, r²SCAN single point with band energies (56 atoms, 12 k-points, bands at 62 k-points): 58 min on 16 vCPUs (AMD EPYC).", "Together these used 36 vCPU-hours."]}}